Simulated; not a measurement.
{"formula": "LaCoGa", "space_group": "P2_1/c", "property": "Bader charges", "method": {"name": "r²SCAN, with Bader's analysis of the density", "program": "our DFT code", "known_error": "In our tests on over 100 crystals, our DFT code's and VASP's mean charges of an element differed by 0.01 e in the median, and by about 0.3 e at most, in perchlorates, where our DFT code's match a calculation with all the electrons."}, "notes": ["A Bader charge is not an oxidation state: in a salt it's usually smaller, and in an alloy it also counts how the atoms share the space.", "Our own script averages the atoms' charges, and gives any maximum of the density on a bond between two like atoms of a non-metal or metalloid to those atoms.", "Electrons between the atoms, as in an electride, count as an atom's unless the density has a maximum there.", "The remaining notes are on the crystal's structure and ground state.", "r²SCAN puts the magnetic metals Cr, Fe and Co too low in energy beside many of their compounds, so one that has been made can seem unstable, most of all where that element is among its competing phases."], "caution": "The crystal's structure or ground state is in some doubt; see the notes after the results.", "structure": {"cell": {"a": 6.034, "b": 6.19, "c": 8.499, "beta": 128.57}, "sites": [["La", "4e", 0.1808, 0.1402, 0.3988], ["Co", "4e", 0.3433, 0.6288, 0.3398], ["Ga", "4e", 0.3361, 0.6422, 0.6177]], "relaxed_in": "r²SCAN", "starting_structure": "a calculated one from the Alexandria database"}, "values": {"mean_charges_e": {"La": 1.21, "Co": -0.82, "Ga": -0.39}, "mean_basin_volumes_Å3": {"La": 23.3, "Co": 17.2, "Ga": 21.6}}, "ground_state": {"method": "r²SCAN", "program": "our DFT code", "energy_above_hull_meV_per_atom": 69, "magnetic_order": "none"}, "notes_on_the_results": {"notes": ["The remaining notes are on the crystal's structure and ground state.", "Another structure of this formula, one built by analogy with a form of CeCoGa, in space group C2/m, lies 12 meV per atom below the crystal."]}, "run_times": {"this_property": ["Our DFT code, r²SCAN single point with Bader charges (12 atoms, 336 k-points): 42 s on 16 vCPUs (Intel Xeon)."]}}